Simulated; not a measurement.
{"material": "amorphous SiO₂/largely crystalline HfO₂ with an oxide layer of 75% C and 25% La", "family": "dipole layers between amorphous silica and largely crystalline hafnia", "design": {"dopant": "La", "codopant": "C", "share": 75}, "added_cations_1e14_per_cm2": {"C": 5.44, "La": 1.81}, "method": "Learned potentials made this structure. NEP89 quenched the two films, and PET-MAD relaxed them, and then, with every mass set to 25 u, melted the middle of the stack at 5000 K, held it at 3200 K for 4.5 ps, cooled it to 1400 K in 9 ps and then to 100 K, and relaxed it. r²SCAN at 500 eV (PAW, Γ point, dipole correction) then relaxed it for up to 12 steps, towards 0.12 eV/Å. Atoms tagged 0 stayed where the potentials put them, and those tagged 2 moved as one body. The undoped stacks' and crystalline oxides' values were calculated beforehand in the DFT code, with the same PAW files. A threshold shift is the vacuum step of a blank, which is the same stack with a layer of HfO₂, less this stack's. In trials with C alone, no chain of bonds joined the silica to the hafnia in 12 of 16 cells. The shift of such a cell is that of two separate faces with the oxide between them, and not of a bonded gate stack. About half of the carbon was free CO₂.", "check_against_measurements": "This method missed its check: for six elements, differences between mean shifts were 0.32 V off, where 0.25 was allowed and predicting no change gives 0.44. That supports a large change's direction, and not its size. The other quantities are unchecked.", "limits": "There is no silicon channel, gate metal or fixed charge, and the layer was put at the interface by hand. The potentials have no explicit long-range electrostatics. PET-MAD's energies favour large dipoles more than r²SCAN's do, so it probably exaggerates differences between layers. The slab's free faces can set its gap. The melt's height is fixed by an assumed volume for each oxide, which the added thickness mostly repeats.", "note": "This is one small glass. Its step scatters from glass to glass by 0.6 to 1.2 V, depending on the layer, so only the mean of many is a prediction. A state's shares are as the DFT code divides it among the atoms, and another division would give other shares.", "zero_of_the_shifts": "The blank only adds HfO₂ to HfO₂, which should shift nothing, yet its vacuum step lies 0.26 ± 0.05 V from that of the stack with no layer, for an unknown cause. So the zero of these shifts is unsure by about that much, and those from the blank were mostly more negative than the measured ones.", "r2SCAN": {"vacuum_step_hafnia_less_silica_eV": -1.076, "slab_gap_eV": 4.166, "highest_filled_state_shares": {"O": 0.95, "Si": 0.0, "Hf": 0.04, "C": 0.0, "La": 0.01}, "lowest_empty_state_shares": {"O": 0.43, "Si": 0.0, "Hf": 0.56, "C": 0.0, "La": 0.01}, "threshold_shift_V": 0.069, "largest_force_left_eV_per_angstrom": 1.159, "dopants": {"C": {"effective_coordination_number": 2.47, "oxygen_bond_angstrom": 1.222, "share_of_its_oxygens_on_Si": 0.0, "share_of_its_oxygens_on_Hf": 0.73}, "La": {"effective_coordination_number": 5.46, "oxygen_bond_angstrom": 2.459, "share_of_its_oxygens_on_Si": 0.15, "share_of_its_oxygens_on_Hf": 0.85}}, "Si_O_Si_bridges": 46, "oxygens_on_one_Si": 4, "O_O_bonds": 0}, "structure_from_the_learned_potentials": {"cell_angstrom": [10.5, 10.5, 30.0], "elements": "O Si O Si O O O O O O Si O Si O O O O Si O Si O O O Si O O Si O O O O Si Si Si O O Si O Si O O O O O O O Si Si Si O Si O Si Si O Si O O O O Si O Si Si O O O O O O Si O O Hf O O Hf Hf Hf Hf O Hf O O Hf O Hf Hf Hf Hf O Hf O O O Hf O O Hf Hf O O O O O O O O O O O Hf Hf O O O O O Hf O Hf Hf O Hf Hf O O O Hf O O O O O O O Hf O O O O O O O C La O O C O O O C O O C O C O La O O C O O O O", "tags": "01110011101001001010010001100110000011100011000111010000011110111111101121121222211212222111122112211222212212121121222121121112222112111112121111111111111111111111111", "positions_angstrom": [[3.092, 1.121, 7.566], [0.407, 7.911, 14.924], [5.327, 5.917, 9.831], [5.937, 9.207, 10.832], [2.183, 6.984, 5.774], [3.866, 6.94, 7.815], [1.746, 2.167, 9.621], [0.111, 6.778, 10.6], [2.548, 0.742, 11.682], [9.058, 6.115, 8.484], [2.719, 9.812, 10.854], [5.565, 9.463, 7.407], [1.804, 0.98, 8.531], [10.459, 4.278, 9.276], [3.583, 2.873, 5.751], [0.832, 9.074, 6.413], [8.79, 1.869, 10.202], [8.568, 6.41, 6.973], [2.039, 10.098, 9.4], [7.041, 9.083, 7.969], [3.903, 4.361, 8.048], [0.056, 7.637, 13.293], [1.005, 6.893, 8.086], [4.42, 4.039, 6.534], [9.868, 6.897, 6.084], [5.963, 7.785, 11.66], [7.78, 1.317, 11.419], [9.535, 0.22, 5.405], [8.294, 2.97, 8.034], [0.501, 2.448, 11.928], [4.342, 9.55, 10.698], [8.001, 0.454, 5.937], [0.483, 0.132, 6.139], [3.167, 1.306, 5.96], [6.786, 10.088, 5.2], [8.024, 4.979, 6.35], [2.889, 5.131, 11.579], [6.792, 5.332, 12.215], [7.7, 4.02, 11.916], [7.524, 7.674, 7.215], [7.779, 2.079, 5.759], [0.487, 0.898, 7.586], [6.828, 8.849, 9.524], [4.193, 6.022, 18.172], [7.997, 10.326, 7.467], [5.934, 3.531, 6.741], [3.774, 6.914, 6.17], [9.033, 3.36, 9.441], [1.926, 2.205, 11.237], [1.941, 8.537, 11.546], [7.532, 3.424, 6.683], [4.288, 5.687, 12.179], [3.947, 5.738, 8.922], [5.308, 9.598, 5.81], [4.627, 8.132, 5.459], [0.841, 7.464, 6.562], [4.285, 0.281, 5.393], [6.849, 2.619, 11.797], [6.78, 0.022, 11.354], [0.089, 1.831, 14.418], [9.856, 2.264, 13.054], [4.343, 5.45, 5.706], [0.024, 5.989, 9.157], [5.639, 6.197, 11.429], [8.228, 4.361, 10.428], [1.743, 5.919, 12.38], [2.829, 3.507, 11.644], [2.752, 5.626, 10.012], [1.157, 6.622, 15.539], [1.712, 0.873, 5.328], [0.929, 7.274, 11.953], [4.714, 4.152, 16.187], [3.748, 3.183, 22.794], [9.107, 9.343, 17.709], [9.526, 6.73, 19.442], [8.949, 8.43, 24.748], [5.378, 4.415, 18.465], [10.246, 3.178, 24.376], [2.334, 8.431, 23.276], [4.998, 3.179, 24.378], [6.469, 10.179, 22.986], [6.199, 1.292, 18.831], [3.11, 0.058, 16.569], [8.998, 6.678, 22.791], [7.577, 6.816, 20.094], [8.948, 1.432, 24.748], [10.245, 6.678, 24.376], [10.247, 10.178, 24.377], [7.582, 1.429, 23.273], [1.155, 3.057, 20.43], [7.961, 8.601, 21.098], [4.552, 2.719, 20.84], [10.264, 0.266, 16.894], [8.998, 10.178, 22.791], [3.7, 8.432, 24.752], [8.496, 3.242, 20.654], [7.966, 0.283, 18.864], [3.699, 4.935, 24.752], [2.333, 4.932, 23.277], [3.565, 6.581, 20.205], [10.178, 1.765, 20.655], [0.89, 4.929, 24.799], [3.699, 1.432, 24.751], [8.949, 4.93, 24.749], [1.22, 6.681, 22.988], [1.403, 3.788, 18.422], [8.999, 3.179, 22.79], [6.142, 8.428, 24.796], [8.723, 4.251, 16.649], [6.471, 3.178, 22.988], [10.249, 4.478, 20.72], [4.997, 10.178, 24.378], [1.12, 0.643, 15.655], [9.714, 8.063, 16.15], [6.141, 1.428, 24.799], [5.559, 7.276, 20.152], [1.22, 3.179, 22.989], [1.22, 10.181, 22.988], [7.584, 4.929, 23.273], [5.057, 0.777, 20.324], [2.332, 1.43, 23.277], [0.537, 6.412, 20.755], [7.379, 8.286, 18.23], [7.582, 8.429, 23.273], [8.961, 10.358, 20.662], [2.157, 5.007, 21.18], [4.334, 2.679, 18.774], [3.748, 10.18, 22.793], [4.996, 6.678, 24.377], [6.469, 6.678, 22.986], [3.749, 6.682, 22.792], [3.8, 8.492, 19.015], [7.72, 1.404, 21.225], [0.891, 8.429, 24.8], [1.149, 9.353, 14.86], [2.136, 8.042, 21.139], [5.441, 7.645, 18.082], [4.593, 4.726, 20.367], [7.67, 5.05, 21.16], [0.891, 1.428, 24.8], [5.189, 0.445, 17.278], [6.141, 4.928, 24.798], [6.989, 8.398, 14.168], [6.488, 3.07, 19.907], [4.309, 3.421, 15.376], [0.161, 5.822, 17.353], [2.623, 1.797, 21.13], [8.826, 1.049, 12.644], [8.204, 3.542, 17.526], [3.904, 2.715, 14.565], [8.926, 3.653, 12.965], [1.624, 1.651, 18.712], [4.283, 10.136, 16.775], [6.985, 3.02, 17.404], [6.591, 1.347, 14.65], [1.613, 2.615, 17.871], [4.671, 8.941, 16.528], [6.608, 7.637, 14.941], [7.735, 10.367, 16.005], [2.609, 10.057, 19.942], [8.861, 3.282, 18.617], [1.737, 2.507, 16.63], [7.168, 0.614, 15.318], [10.244, 9.471, 19.368], [1.658, 6.456, 19.157], [6.832, 5.782, 18.459], [6.225, 6.868, 15.731]]}, "structure_after_r2SCAN": {"cell_angstrom": [10.5, 10.5, 30.0], "elements": "O Si O Si O O O O O O Si O Si O O O O Si O Si O O O Si O O Si O O O O Si Si Si O O Si O Si O O O O O O O Si Si Si O Si O Si Si O Si O O O O Si O Si Si O O O O O O Si O O Hf O O Hf Hf Hf Hf O Hf O O Hf O Hf Hf Hf Hf O Hf O O O Hf O O Hf Hf O O O O O O O O O O O Hf Hf O O O O O Hf O Hf Hf O Hf Hf O O O Hf O O O O O O O Hf O O O O O O O C La O O C O O O C O O C O C O La O O C O O O O", "tags": "01110011101001001010010001100110000011100011000111010000011110111111101121121222211212222111122112211222212212121121222121121112222112111112121111111111111111111111111", "positions_angstrom": [[3.092, 1.121, 7.566], [0.518, 8.402, 14.589], [5.305, 5.949, 9.837], [5.951, 9.273, 10.819], [2.183, 6.984, 5.774], [3.866, 6.94, 7.815], [1.747, 2.199, 9.582], [0.104, 6.865, 10.532], [2.568, 0.807, 11.646], [9.058, 6.115, 8.484], [2.77, 9.88, 10.821], [5.565, 9.463, 7.407], [1.804, 0.98, 8.531], [10.445, 4.306, 9.314], [3.583, 2.873, 5.751], [0.832, 9.074, 6.413], [8.775, 1.936, 10.215], [8.568, 6.41, 6.973], [2.04, 10.116, 9.388], [7.041, 9.083, 7.969], [3.903, 4.361, 8.048], [0.044, 7.983, 13.042], [1.005, 6.893, 8.086], [4.42, 4.039, 6.534], [9.868, 6.897, 6.084], [5.894, 7.856, 11.659], [7.754, 1.398, 11.419], [9.535, 0.22, 5.405], [8.294, 2.97, 8.034], [0.479, 2.458, 11.867], [4.386, 9.672, 10.634], [8.001, 0.454, 5.937], [0.483, 0.132, 6.139], [3.167, 1.306, 5.96], [6.786, 10.088, 5.2], [8.024, 4.979, 6.35], [2.833, 5.194, 11.567], [6.754, 5.414, 12.19], [7.647, 4.109, 11.842], [7.524, 7.674, 7.215], [7.779, 2.079, 5.759], [0.487, 0.898, 7.586], [6.849, 8.872, 9.53], [4.252, 6.832, 17.456], [7.997, 10.326, 7.467], [5.934, 3.531, 6.741], [3.774, 6.914, 6.17], [9.006, 3.407, 9.435], [1.914, 2.253, 11.196], [2.073, 8.552, 11.454], [7.532, 3.424, 6.683], [4.236, 5.74, 12.176], [3.947, 5.738, 8.922], [5.308, 9.598, 5.81], [4.627, 8.132, 5.459], [0.841, 7.464, 6.562], [4.285, 0.281, 5.393], [6.809, 2.699, 11.759], [6.794, 0.082, 11.342], [0.016, 2.132, 14.404], [9.824, 2.412, 12.997], [4.343, 5.45, 5.706], [0.023, 6.008, 9.145], [5.583, 6.265, 11.43], [8.123, 4.425, 10.332], [1.682, 6.012, 12.333], [2.775, 3.572, 11.626], [2.732, 5.653, 9.99], [1.287, 7.122, 15.174], [1.712, 0.873, 5.328], [0.955, 7.393, 11.834], [4.779, 4.866, 15.532], [3.853, 4.243, 22.107], [9.332, 9.671, 17.453], [9.476, 7.825, 18.563], [9.054, 9.49, 24.061], [5.445, 5.231, 17.774], [10.35, 4.239, 23.689], [2.439, 9.491, 22.588], [5.102, 4.239, 23.691], [6.574, 11.239, 22.299], [6.585, 2.13, 18.443], [3.412, 0.881, 16.141], [9.103, 7.738, 22.103], [7.51, 7.828, 19.504], [9.053, 2.492, 24.061], [10.35, 7.738, 23.689], [10.352, 11.238, 23.69], [7.688, 2.489, 22.586], [1.308, 4.155, 19.803], [8.013, 9.606, 20.449], [4.731, 3.677, 20.228], [10.805, 0.451, 16.835], [9.102, 11.238, 22.104], [3.805, 9.492, 24.064], [8.657, 4.3, 19.94], [8.33, 0.995, 18.292], [3.804, 5.996, 24.065], [2.438, 5.992, 22.59], [3.593, 7.481, 19.449], [10.329, 2.846, 20.047], [0.995, 5.989, 24.111], [3.804, 2.492, 24.064], [9.054, 5.991, 24.062], [1.325, 7.741, 22.3], [1.731, 4.629, 17.753], [9.104, 4.239, 22.103], [6.247, 9.488, 24.109], [8.624, 4.964, 15.854], [6.576, 4.239, 22.3], [10.346, 5.586, 19.741], [5.102, 11.238, 23.69], [1.358, 1.048, 15.419], [9.804, 8.545, 15.755], [6.246, 2.489, 24.112], [5.553, 8.184, 19.476], [1.325, 4.239, 22.302], [1.325, 11.241, 22.301], [7.689, 5.989, 22.586], [5.271, 1.697, 19.84], [2.437, 2.49, 22.59], [0.598, 7.787, 19.946], [7.373, 9.115, 17.675], [7.688, 9.49, 22.586], [9.281, 11.35, 20.063], [2.191, 6.118, 20.495], [4.53, 3.465, 18.19], [3.853, 11.24, 22.106], [5.101, 7.738, 23.689], [6.574, 7.739, 22.299], [3.854, 7.742, 22.105], [3.868, 9.313, 18.176], [7.85, 2.393, 20.462], [0.996, 9.49, 24.113], [1.282, 9.827, 14.462], [2.353, 9.062, 20.431], [5.491, 8.447, 17.317], [4.605, 5.614, 19.655], [7.797, 6.06, 20.501], [0.996, 2.488, 24.113], [5.43, 1.079, 17.055], [6.246, 5.988, 24.111], [7.635, 8.76, 13.658], [6.652, 4.067, 19.267], [4.442, 3.988, 14.837], [0.103, 6.311, 16.836], [2.775, 2.842, 20.485], [8.792, 1.176, 12.659], [8.218, 4.26, 16.788], [4.116, 3.144, 14.132], [8.916, 3.793, 12.833], [1.722, 2.502, 18.192], [4.596, 10.943, 16.298], [7.044, 3.663, 16.788], [6.574, 1.664, 14.45], [1.81, 3.388, 17.276], [5.003, 9.848, 15.769], [6.988, 8.164, 14.412], [8.189, 10.882, 15.524], [3.113, 11.09, 19.288], [8.976, 4.104, 17.853], [1.89, 3.167, 16.054], [7.38, 1.022, 14.978], [10.515, 9.948, 19.329], [1.669, 7.492, 18.412], [6.871, 6.614, 17.858], [6.33, 7.561, 15.185]]}, "run_times": ["melt and quench of 2 cells with the learned potential PET-MAD, 64 runs (167 atoms): 2,798 to 6,594 s each on 4 vCPUs (AMD EPYC, Intel Xeon).", "r²SCAN relaxation, 121 runs (167 atoms): 194 to 1,022 s each on 16 vCPUs (AMD EPYC, Intel Xeon).", "HSE06 single point, 4 runs (167 atoms): 457 to 934 s each on 16 vCPUs (AMD EPYC, Intel Xeon)."]}